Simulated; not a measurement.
{"formula": "NbCoSn", "space_group": "F-43m", "property": "band gap", "method": {"name": "HSE06, without phonons or spin–orbit coupling, but for the values that name the coupling", "program": "dft", "known_error": "In our tests on eight compounds of Cr, Fe, Co or Ni without moments, HSE06's gap was always wider than the measured one, by 0.5 to 2.3 eV, about as much as it lay above plain r²SCAN's."}, "notes": ["The change that spin–orbit coupling makes to the gap is from HSE06 made self-consistent with it."], "caution": "The crystal's structure or ground state is in some doubt; see the notes after the results.", "values": {"band_gap_eV": 1.44, "gap_type": "indirect", "valence_top_at": "W", "conduction_bottom_at": "X", "least_direct_gap_eV": 1.69, "least_direct_gap_at": "X", "band_gap_with_spin_orbit_eV": 1.41, "least_direct_gap_with_spin_orbit_eV": 1.53}, "structure": {"cell": {"a": 5.93}, "sites": [["Nb", "4a", 0, 0, 0], ["Co", "4c", 0.25, 0.25, 0.25], ["Sn", "4b", 0.5, 0.5, 0.5]], "relaxed_in": "r²SCAN", "starting_structure": "a calculated one from the Materials Project"}, "ground_state": {"method": "r²SCAN", "program": "dft", "energy_above_hull_meV_per_atom": 0, "band_gap_eV": 1.17, "band_gap_with_spin_orbit_eV": 1.14, "magnetic_order": "none"}, "notes_on_the_results": {"notes": ["The remaining notes are on the crystal's structure and ground state.", "Learned potentials relaxed some other structures of this formula and put them higher, and DFT didn't calculate them, so one may still be lower."]}, "run_times": {"this_property": ["HSE06 single point with band energies (3 atoms, 7×7×7 k-mesh, bands at 4 k-points): 17 s on 16 vCPUs (AMD EPYC).", "HSE06 single point (3 atoms, 4×4×4 k-mesh): 5 s on 16 vCPUs (AMD EPYC).", "HSE06+SOC single point (3 atoms, 4×4×4 k-mesh): 14 s on 16 vCPUs (AMD EPYC).", "Together these used 9.6 vCPU-minutes."]}}